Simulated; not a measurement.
{"formula": "C3H6KO7P", "space_group": "P2_12_12_1", "property": "orbital make-up of the electronic states", "method": {"name": "r²SCAN+rVV10, with Löwdin's projections of the states", "program": "our DFT code", "known_error": "In our tests on 61 crystals, our DFT code and VASP agreed within 0.05 eV on a centre and 1 point on a share nine times in ten, but another choice of orbitals often changes a share by 10 to 60% of itself, and typically moves a centre by 0.1 eV, or by 0.3 for an early metal's d and 0.7 for a metal's p."}, "notes": ["Our DFT code projects the states on free atoms' orbitals, made orthogonal by Löwdin's method, and our own script averages over energy, so counts and shares are approximate.", "A shell's centre is the mean energy of the middle 80% of its filled states, over all its element's atoms, and its marks are the means around their 10% and 90% points. Its count includes its share of the bonds, so a formally empty shell has one too.", "Energies are from the valence-band top, and states are counted down to −12 eV, or −17 for K 3p. A shell may have gaps between its marks, so its centre is a mean and needn't be a level. Weight in a distant band can pull a mark far out, and the centre too.", "The shares of the highest filled and the lowest empty state are means over any states that are degenerate with them. Those within 0.3 eV can differ, since a flatter band nearby can outweigh that state.", "The rest of the states lies in shells that aren't named, such as most elements' outer s, or in no orbital, as between the atoms. Most metals' empty p shells aren't projected on, so their neighbours' counts and shares take in part of that weight.", "The remaining notes are on the crystal's structure and ground state.", "The gap in r²SCAN+rVV10 is typically 20 to 30% too narrow, by our tests."], "caution": "Some of these results are doubtful; see the notes after them.", "structure": {"cell": {"a": 7.17, "b": 7.425, "c": 14.395}, "sites": [["K", "4a", 0.1004, 0.0029, 0.1837], ["H", "4a", 0.0652, 0.7125, 0.7018], ["H", "4a", 0.06, 0.5209, 0.9875], ["H", "4a", 0.1033, 0.0937, 0.3818], ["H", "4a", 0.1303, 0.7781, 0.5533], ["H", "4a", 0.1449, 0.8371, 0.9648], ["H", "4a", 0.2148, 0.4306, 0.5349], ["C", "4a", 0.0755, 0.7171, 0.8355], ["C", "4a", 0.2061, 0.7348, 0.9189], ["C", "4a", 0.2032, 0.5583, 0.9713], ["P", "4a", 0.2345, 0.2185, 0.9177], ["O", "4a", 0.0308, 0.1911, 0.8938], ["O", "4a", 0.0903, 0.1865, 0.6544], ["O", "4a", 0.1082, 0.2243, 0.395], ["O", "4a", 0.1266, 0.8753, 0.3573], ["O", "4a", 0.1581, 0.7332, 0.7542], ["O", "4a", 0.2114, 0.5733, 0.411], ["O", "4a", 0.2471, 0.831, 0.5238]], "relaxed_in": "r²SCAN+rVV10", "starting_structure": "a measured one from the Crystallography Open Database"}, "values": {"filled_shells": {"K 3p": {"electrons_per_atom": 6.0, "centre_eV": -11.1, "lower_mark_eV": -11.2, "upper_mark_eV": -11.0}, "H 1s": {"electrons_per_atom": 0.5, "centre_eV": -5.95, "lower_mark_eV": -10.0, "upper_mark_eV": -1.8}, "C 2p": {"electrons_per_atom": 2.4, "centre_eV": -5.47, "lower_mark_eV": -9.2, "upper_mark_eV": -2.0}, "P 3p": {"electrons_per_atom": 1.1, "centre_eV": -5.51, "lower_mark_eV": -8.8, "upper_mark_eV": -2.4}, "O 2p": {"electrons_per_atom": 4.9, "centre_eV": -3.39, "lower_mark_eV": -7.9, "upper_mark_eV": -0.8}}, "shares_within_0.3_eV_of_the_valence_band_top_percent": {"O 2p": 84, "C 2p": 10, "H 1s": 2, "the rest": 4}, "shares_within_0.3_eV_of_the_conduction_band_bottom_percent": {"C 2p": 52, "O 2p": 33, "H 1s": 6, "the rest": 9}, "shares_of_the_highest_filled_state_percent": {"O 2p": 84, "C 2p": 10, "H 1s": 2, "the rest": 4}, "shares_of_the_lowest_empty_state_percent": {"C 2p": 49, "O 2p": 32, "H 1s": 7, "the rest": 11}}, "ground_state": {"method": "r²SCAN+rVV10", "program": "our DFT code", "energy_above_hull_meV_per_atom": 125, "magnetic_order": "none"}, "notes_on_the_results": {"notes": ["What a shell has below the lowest energy that is counted, as in the 2s bands of N, O and F, is left out, so its count can be short. That limit may run through a band here, so the marks and centres of H 1s may depend on it.", "The highest energy at which K 3p holds most of the states is −10.91 eV, and the next band begins 1.00 eV above that."]}, "run_times": {"this_property": ["Our DFT code, r²SCAN+rVV10 single point with density of states (72 atoms, 48 k-points, 256-point k-mesh for the density of states): 5.2 min on 16 vCPUs (AMD EPYC)."]}}